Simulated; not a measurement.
{"formula": "Mg2Mo3O8", "space_group": "P6_3mc", "property": "point defect", "of": {"defect": "Re on Mo's site"}, "method": {"name": "HSE06 supercell at one k-point, with the atoms held where r²SCAN left them after a search in PBEsol, and corrected for its size", "program": "VASP 6.6.1, with our DFT code for the band gap and the permittivities, and pydefect 0.10.1 for the correction", "known_error": "Twenty donors' levels were 0.13 eV from measured ones on average, but the eight deeper than 0.1 eV were 0.3 off and the worst 1.2."}, "notes": ["Charges from +3 to −1 were calculated, in a supercell of 78 atoms whose images lie 9.9 Å apart. There, at one mean-value k-point, away from Γ, VASP relaxed 15 defect structures with PBEsol, and then, with r²SCAN, the best at each charge that the defect held. A relaxation stops, often at its first step in the second functional, once it is predicted to gain under 4 meV more in the first or 8 meV in the second, and that gain is counted. One that runs out of steps may have up to 50 meV left. The size correction (after Kumagai and Oba) uses a static permittivity of 6.8 to 13.8 by axis.", "The remaining notes are on the crystal's structure and ground state.", "The gap in r²SCAN is typically 20 to 30% too narrow, by our tests."], "caution": "Some of these results are doubtful; see the notes after them.", "structure": {"cell": {"a": 5.754, "c": 9.923}, "sites": [["Mg", "2b", "1/3", "2/3", 0], ["Mg", "2b", "1/3", "2/3", 0.4355], ["Mo", "6c", 0.1455, 0.8545, 0.6968], ["O", "2a", 0, 0, 0.0543], ["O", "2b", "1/3", "2/3", 0.8024], ["O", "6c", 0.1674, 0.8326, 0.3138], ["O", "6c", 0.4875, 0.5125, 0.5806]], "relaxed_in": "r²SCAN", "starting_structure": "a measured one from the Crystallography Open Database"}, "values": {"stable_charges": null, "transition_levels": null}, "ground_state": {"method": "r²SCAN", "program": "our DFT code", "energy_above_hull_meV_per_atom": 0, "magnetic_order": "none"}, "notes_on_the_results": {"notes": ["VASP then ran HSE06 on four of the defect's structures and on the perfect cell, with the atoms held. Those are the states that were stable in r²SCAN or might become so, and the hybrid hasn't tested any other charge. The valence-band top is the perfect cell's highest level, moved by r²SCAN's step from its k-point to the true top, and the gap of 3.0 eV is HSE06's by our DFT code.", "Its levels in HSE06 aren't settled, since not every run finished soundly.", "Counting from the valence-band top, the study from r²SCAN's energies, in the same gap, has (+3/+1) unsettled at 0.87 eV; (+1/0) at 1.59 eV; (0/−1) at 2.92 eV. Not all of that study's levels are settled.", "These further numbers aren't settled. By HSE06's own states, at +3 and +1, (+3/+1) lies 0.81 eV above the valence-band top."]}, "run_times": {"this_property": ["Our DFT code, r²SCAN single point (26 atoms, 48 k-points): 14 s on 4 vCPUs (Intel Xeon).", "Our DFT code, HSE06 single point with band energies (26 atoms, 48 k-points, bands at 1 k-point): 59 s on 16 vCPUs (AMD EPYC).", "Our DFT code, r²SCAN single point with band energies (26 atoms, 75 k-points, bands at 4 k-points): 21 s on 4 vCPUs (Intel Xeon).", "Our DFT code, r²SCAN DFPT Γ-point phonons, permittivity and Born charges with their ground state (26 atoms, 75 k-points, further k-points of its own for the field's response): 3.0 min on 16 vCPUs (Intel Xeon).", "pydefect, finite-size charge corrections, 21 runs: 2 to 4 s each on 4 vCPUs, summing to 60 s.", "Its runs, timed or not, include those on the perfect crystal, and the semilocal search for the defect's structures."]}}